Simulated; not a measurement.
{"formula": "Cs6BaO4", "space_group": "P6_3mc", "property": "electric field gradients and quadrupole couplings", "method": {"name": "r²SCAN+rVV10", "program": "dft", "known_error": "In our tests on 74 crystals, 83 quadrupole couplings of various elements lay typically 10% from the measured ones, and within 25% four times in five, though small ones can be far off."}, "notes": ["The gradients are for atoms at rest. Vzz is the tensor's principal value of largest size. A coupling is the size of eQVzz/h, for the isotope's tabulated quadrupole moment Q (Stone, IAEA, INDC(NDS)-0833, 2021). A site's number counts its element's sites in the structure's order.", "The remaining notes are on the crystal's structure and ground state.", "The gap in r²SCAN+rVV10 is typically 20 to 30% too narrow, by our tests."], "structure": {"cell": {"a": 9.899, "c": 7.15}, "sites": [["Cs", "6c", 0.1327, 0.8673, 0], ["Cs", "6c", 0.4607, 0.5393, 0.3266], ["Ba", "2b", "1/3", "2/3", 0.7339], ["O", "2b", "1/3", "2/3", 0.0775], ["O", "6c", 0.1909, 0.8091, 0.6207]], "relaxed_in": "r²SCAN+rVV10", "starting_structure": "a calculated one from the Alexandria database"}, "values": {"sites": {"Cs1": {"Vzz_1e21_V_per_m2": 17.1, "asymmetry": 0.71, "isotope": "133Cs", "quadrupole_coupling_size_MHz": 1.42, "highest_NQR_line_MHz": 0.288}, "Cs2": {"Vzz_1e21_V_per_m2": -2.35, "asymmetry": 0.15, "isotope": "133Cs", "quadrupole_coupling_size_MHz": 0.195, "highest_NQR_line_MHz": 0.042}, "Ba": {"Vzz_1e21_V_per_m2": 3.93, "asymmetry": 0.0, "isotope": "137Ba", "quadrupole_coupling_size_MHz": 22.4, "highest_NQR_line_MHz": 11.2}, "O1": {"Vzz_1e21_V_per_m2": -3.03, "asymmetry": 0.0, "Vzz_axis": "along c (towards a neighbouring Ba)", "isotope": "17O", "quadrupole_coupling_size_MHz": 1.87, "highest_NQR_line_MHz": 0.562}, "O2": {"Vzz_1e21_V_per_m2": -1.86, "asymmetry": 0.32, "Vzz_axis": "towards a neighbouring Ba", "isotope": "17O", "quadrupole_coupling_size_MHz": 1.15, "highest_NQR_line_MHz": 0.339}}}, "ground_state": {"method": "r²SCAN+rVV10", "program": "dft", "energy_above_hull_meV_per_atom": 11, "magnetic_order": "none"}, "notes_on_the_results": {"notes": ["By Löwdin's projections, O1's p orbital along the axis of Vzz holds 1.65 electrons, and the two across it 1.62 each on average; O2's p orbital along the axis of Vzz holds 1.66 electrons, and the two across it 1.63 each on average. These counts move charge from anions to cations, so they compare only between sites with like neighbours, and to about 0.03 electron. In our tests an imbalance of under 0.2 electron followed the gradient poorly."]}, "run_times": {"this_property": ["r²SCAN+rVV10 single point with electric field gradients (22 atoms, 96 k-points): 33 s on 16 vCPUs (Intel Xeon).", "r²SCAN+rVV10 single point (22 atoms, 96 k-points): 31 s on 16 vCPUs (Intel Xeon).", "Together these used 17 vCPU-minutes."]}}